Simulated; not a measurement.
{"formula": "AgCu3O2", "space_group": "R-3m", "property": "point defect", "of": {"defect": "O vacancy"}, "method": {"name": "r²SCAN supercell at one k-point, searched from several starting structures in PBEsol, corrected for its size, and set against HSE06's band edges", "program": "VASP 6.6.1, with our DFT code for the band edges and the permittivity, and pydefect 0.10.1 for the correction", "known_error": "Seven anion vacancies' levels were 0.6 eV from measured ones on average; formation energies were 0.5 eV off for Schottky and Frenkel pairs, nearly all in halides, and a like calculation of neutral oxygen vacancies was 0.8 eV off."}, "notes": ["Charges from +2 to 0 were calculated, in a supercell of 54 atoms whose images lie 9.8 Å apart. There, at one mean-value k-point, away from Γ, VASP relaxed five defect structures with PBEsol, and then, with r²SCAN, the best at each charge that the defect held. A relaxation stops, often at its first step in the second functional, once it is predicted to gain under 4 meV more in the first or 8 meV in the second, and that gain is counted. One that runs out of steps may have up to 50 meV left. The size correction (after Kumagai and Oba) uses a static permittivity of 7.6 to 10.5 by axis.", "The remaining notes are on the crystal's structure and ground state.", "r²SCAN binds monovalent Cu in oxides too weakly against divalent Cu and the metal, by about 0.1 eV for each Cu atom in our test against measurement. So it makes Cu₂O unstable against CuO and Cu, though the real one is stable.", "r²SCAN puts Cu's and Ag's filled d levels too high, so such a compound's gap is typically 0.8 to 1.5 eV too narrow, and can close."], "caution": "Some of these results are doubtful; see the notes after them.", "values": {"host_band_gap_eV": 1.95, "stable_charges": [0], "further_charges_may_be_stable": true, "transition_levels": [], "formation_energy_with_fermi_level_at_valence_band_top_eV": {"0": 0.77}, "formation_energy_with_fermi_level_in_mid_gap_eV": 0.77, "growth_for_these_energies": {"favours_the_defect": "most", "chemical_potentials_from_elements_at_0_K_eV": {"O": -1.54}, "in_equilibrium_with": ["the phases into which the crystal would decompose, in its place", "elemental Cu", "solid CuO from the Materials Project"]}}, "structure": {"cell": {"a": 5.671, "c": 9.123}, "sites": [["Ag", "3a", 0, 0, 0], ["Cu", "9e", 0.5, 0, 0], ["O", "6c", 0, 0, 0.2457]], "relaxed_in": "r²SCAN", "starting_structure": "a calculated one from the Open Quantum Materials Database"}, "ground_state": {"method": "r²SCAN", "program": "our DFT code", "energy_above_hull_meV_per_atom": 77, "magnetic_order": "none"}, "notes_on_the_results": {"notes": ["Aligned by the mean electrostatic potential, HSE06's valence-band top lies 0.75 eV below r²SCAN's, and its conduction-band bottom 0.30 eV above r²SCAN's, whose gap is 0.91 eV with the supercell's settings. Unless it is said below, a deep level stays put while those edges move, so its depth changes by that edge's shift.", "The defect is neutral at every Fermi level, with no level in the gap.", "At a charge of 0, its 3 nearest Cu (at first 1.82 Å away) move about 0.3 Å inwards.", "These energies put the crystal 77 meV per atom above its competing phases of other formulas, so it is taken as level with them, which narrows the chemical potentials' range or fixes them.", "No run was made at a negative charge, since the search stops where PBEsol shows no level of the defect's own for more electrons, so such a state isn't ruled out.", "O₂ is taken as no richer than at 1000 K and 1 bar, and all else is at 0 K. No growth is in equilibrium with so unstable a crystal. Its own atoms' chemical potentials are on average 0.08 eV higher than those that are used, and one element's may be many times that, which would shift the formation energies, but not the levels.", "The remaining notes are on the crystal's structure and ground state.", "The crystal's relaxation moved far from the starting structure."]}, "run_times": {"this_property": ["Our DFT code, r²SCAN single point (6 atoms, 5×5×5 k-mesh): 5 s on 4 vCPUs (Intel Xeon).", "Our DFT code, HSE06 single point with band energies (6 atoms, 175 k-points, bands at 4 k-points): 43 s on 16 vCPUs (AMD EPYC).", "Our DFT code, r²SCAN single point with band energies (6 atoms, 200 k-points, bands at 4 k-points): 5 s on 4 vCPUs (Intel Xeon).", "Our DFT code, r²SCAN DFPT Γ-point phonons, permittivity and Born charges with their ground state (6 atoms, 7×7×7 k-mesh, further k-points of its own for the field's response): 22 s on 16 vCPUs (AMD EPYC).", "pydefect, finite-size charge corrections, 3 runs: 1 to 3 s each on 4 vCPUs (AMD EPYC), summing to 6 s.", "Its runs, timed or not, include those on the perfect crystal, and any on an element, but not those behind its hull of competing phases."]}}